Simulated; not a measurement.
{"formula": "CaPt2Si2", "space_group": "P4/nmm", "property": "optical response and colour of a metal", "method": {"name": "r²SCAN", "program": "dft", "known_error": "In our tests on 21 metals, its reflectance near 633 nm missed the measured one by 4 percentage points in the median, but by 19 to 28 in copper, TiN and AuAl₂, and in an earlier test by 38 in VN."}, "notes": ["The spectrum is that of independent particles, without local fields or spin–orbit coupling. The free electrons' damping isn't calculated, but taken as 0.1 eV. The transitions between bands are smeared by 0.1 eV, and their lifetimes, which would smooth peaks and dips, are left out.", "A reflectance is a flat surface's at normal incidence, and the colour is that of its mirror reflection in daylight. They and ε are means over polarisations. The film is free-standing and has that mean ε, and the sunlight is AM1.5G. The sphere is far smaller than the wavelength, and a value for a range is a mean over photon energy.", "The lowest plasmon is taken as the first energy at which ε₁ rises through zero with an ε₂ under 2, or under 5 if that zero is sharp. The strongest peak of energy loss can lie far higher. Over 8 eV ε₁ often grazes zero, so the plasmon can be many eV wide, and another zero could have counted. Its energy hasn't been tested against measurement."], "values": {"unscreened_plasma_energy_of_free_electrons_eV": 4.95, "least_unscreened_plasma_energy_over_polarisations_eV": 2.18, "polarisation_of_plasmon_and_onset": "across c", "lowest_plasmon_eV": 18.15, "interband_onset_eV": null, "reflectance_percent": {"450 nm": 46, "550 nm": 61, "633 nm": 62, "650 nm": 64}, "permittivity_at_633_nm": {"ε1": -8.8, "ε2": 12}, "interband_ε2": {"0.5 eV": 47, "0.75 eV": 61, "1 eV": 42, "1.25 eV": 33, "1.5 eV": 21, "2 eV": 11, "3 eV": 6.9, "5 eV": 6.3}, "plasmonic_quality_−ε1/ε2_at_633_nm": 0.74, "colour_CIELAB": {"L*": 81, "a*": -3, "b*": 12, "C*": 13}, "sunlight_absorbed_by_an_opaque_piece_percent": 34, "daylight_through_a_10_nm_film_percent": 37, "width_of_hyperbolic_range_eV": 0.16, "absorption_of_a_small_sphere_in_water_um2_per_um3": {"400 to 700 nm": 29, "700 to 1350 nm": 4.6}, "mean_interband_ε2_from_800_to_2500_nm": 42}, "structure": {"origin_choice": 2, "cell": {"a": 4.181, "c": 9.94}, "sites": [["Ca", "2c", 0.25, 0.25, 0.2549], ["Pt", "2a", 0.75, 0.25, 0], ["Pt", "2c", 0.25, 0.25, 0.6264], ["Si", "2b", 0.75, 0.25, 0.5], ["Si", "2c", 0.25, 0.25, 0.8686]], "relaxed_in": "r²SCAN", "starting_structure": "a calculated one from the Open Quantum Materials Database"}, "ground_state": {"method": "r²SCAN", "program": "dft", "energy_above_hull_meV_per_atom": 0, "magnetic_order": "none"}, "notes_on_the_results": {"notes": ["The free electrons' plasma energy is 4.95 eV (5.9 across c and 2.2 along c). The plasmon is given for light polarised across c, where the crystal conducts best. That polarisation's ε₁ first rises through zero at 3.71 eV, but with an ε₂ of 6.0 that is too damped to count as a plasmon. The lowest zero that is sharp, or has little loss, is the plasmon at 18.15 eV.", "Up to 8 eV, the mean ε₂ of the transitions between bands has local peaks of 61 at 0.8 eV and 7.0 at 5.4 eV. For light polarised across c, the ε₂ of the transitions between bands is already over 1 at 0.3 eV, the lowest energy that is looked at, so no onset is given. A clear window, in which it stays under 1 just above the plasmon, is looked for only where the plasmon lies under 5 eV.", "At 633 nm, by axis, ε is −5.7 + 11i across c and −15 + 14i along c. Depending on the polarisation, it reflects 57% across c and 73% along c, a contrast of 16 points.", "The absorption of a small sphere of it in water has no strong, clear peak between 0.5 and 5 eV. The sphere's plasmon needs ε₁ near −3.5 and a small ε₂.", "From 0.35 eV to 0.51 eV the crystal is hyperbolic: ε₁ is negative for one polarisation and positive for another, and in both larger in size than ε₂. The loss matters least at 0.42 eV, where ε is −158 + 79i across c and 69 + 59i along c. Its lower end is set by the positive ε₁, and just beyond it ε is 55 + 55i along c. Its upper end is set by the positive ε₁, and just beyond it ε is 74 + 75i along c."]}, "run_times": {"this_property": ["r²SCAN single point with independent-particle optics (10 atoms, 384 k-points, 82 empty bands, k·p interpolation between the k-points): 20 min on 4 vCPUs (AMD EPYC)."]}}